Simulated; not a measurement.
{"formula": "NdAlGe", "space_group": "I4_1md", "property": "relaxed structure and ground state", "method": {"name": "vdW-DF3-opt2", "program": "VASP 6.6.1", "in_general": "The crystal is relaxed with density functional theory in VASP, a plane-wave PAW code, using vdW-DF3-opt2, a nonlocal van der Waals functional, with spin. DFT starts from a learned potential's guess (PET-MAD or PET-OMat) where that lies near the starting structure, and from the starting structure too where the guess goes far. A few collinear magnetic orders are tried wherever a moment survives, and the relaxation keeps the starting symmetry unless such an order lowers it. All this is at 0 K, for perfectly ordered crystals, without zero-point energy, spin–orbit coupling or a Hubbard U. VASP gives the energies, forces and stresses, and our own optimiser moves the atoms and the cell, with the stress corrected for the finite cutoff.", "caveats": ["Holding 4f in the core can leave false steps in formation energy against La and Lu, which keep it in the valence. We haven't measured them in vdW-DF3-opt2. A frozen 4f shell overstates the lanthanides' contraction. In our r²SCAN tests against measured cells, insulators' volumes were typically 2% too large with Pr or Nd and 1 to 2% too small with Dy to Tm, against 0.5% too large with Y, La or Lu.", "Our PAW files hold the 4f electrons of Nd in the core, as those of a trivalent ion, so its 4f moments and levels are left out unless a method treats that shell by name."]}, "notes": ["Nd is calculated as trivalent, with its 4f electrons held in the core, so their moment and levels are left out.", "Holding 4f in the core can leave false steps in formation energy against La and Lu, which keep it in the valence. We haven't measured them in vdW-DF3-opt2. A frozen 4f shell overstates the lanthanides' contraction. In our r²SCAN tests against measured cells, insulators' volumes were typically 2% too large with Pr or Nd and 1 to 2% too small with Dy to Tm, against 0.5% too large with Y, La or Lu."], "structure": {"cell": {"a": 4.238, "c": 14.689}, "sites": [["Nd", "4a", 0, 0, 0], ["Al", "4a", 0, 0, 0.4156], ["Ge", "4a", 0, 0, 0.5814]], "relaxed_in": "vdW-DF3-opt2", "starting_structure": "a calculated one from the Materials Project", "before_relaxation": {"space_group": "I4_1md", "cell": {"a": 4.268, "c": 14.655}, "sites": [["Nd", "4a", 0, 0, 0], ["Al", "4a", 0, 0, 0.416], ["Ge", "4a", 0, 0, 0.5821]]}}, "values": {"volume_Å3_per_atom": 21.99, "density_g_per_cm3": 6.14, "formation_energy_eV_per_atom": -0.722, "band_gap_eV": 0.0, "magnetic_order_without_4f_moments": "none"}, "notes_on_the_results": {"notes": ["Relaxed NdAlGe: space group I4_1md, 6 atoms in the primitive cell, 21.99 Å³ per atom, 6.14 g/cm³", "Neighbours: Nd has 6 Ge (4 at 3.23 and 2 at 3.26 Å) and 6 Al (2 at 3.23 and 4 at 3.24 Å). Al has 3 Ge (1 at 2.43 and 2 at 2.45 Å) and 6 Nd (2 at 3.23 and 4 at 3.24 Å). Ge has 3 Al (1 at 2.43 and 2 at 2.45 Å) and 6 Nd (4 at 3.23 and 2 at 3.26 Å).", "Formation energy: −0.722 eV per atom, from double hcp Nd (space group P6_3/mmc), fcc Al (space group Fm-3m) and Ge (space group Fd-3m).", "Magnetism: no moments. No lower state came from starting with parallel spins. Nd's 4f moment is left out, since its 4f electrons are held in the core.", "Band gap (vdW-DF3-opt2): none, as the valence and conduction bands overlap, by at least 0.22 eV. The density of states at the Fermi level, averaged over about 0.1 eV, is 0.06 per eV per atom."]}, "run_times": {"this_calculation": ["VASP, vdW-DF3-opt2 single point, 5 runs (6 atoms): from 21 s (36 k-points, spin-polarised, light settings) to 64 s (400 k-points) on 16 vCPUs, summing to 3.1 min.", "The learned potential PET-OMat, finite-difference Hessian to precondition DFT's relaxation (6 atoms): 10 s on 4 vCPUs (Intel Xeon).", "VASP, vdW-DF3-opt2 relaxation (6 atoms, 64 k-points, 4 steps): 58 s on 16 vCPUs (AMD EPYC).", "VASP, vdW-DF3-opt2 single point with band energies (6 atoms, 400 k-points, bands at 486 k-points): 3.0 min on 16 vCPUs (AMD EPYC).", "Together these used 1.9 vCPU-hours."]}}